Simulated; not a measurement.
{"formula": "Tm(SeO3)Cl", "space_group": "Pnma", "property": "electronic permittivity and Born charges", "method": {"name": "HSE06 perturbation theory, with the ions held, on the structure from r²SCAN", "program": "our DFT code", "known_error": "In our tests of HSE06 on 19 crystals without moments, the electronic permittivity was typically 2% from the measured one, and at worst 35% too low, but no tested crystal had 4f in the core."}, "notes": ["The indices and the reflectance, at normal incidence, hold well below the gap and above the vibrations, and the polarisability is by Clausius and Mossotti's relation. A single permittivity is a mean over directions, and the single index and the reflectance follow from the mean electronic permittivity. The principal indices are listed lowest first, and the birefringence is their spread.", "Tensors have x along a and y in the plane of a and b, and a Born tensor is that of the atom at its site's listed position, with a row for each direction of the field. An element's sites are numbered in the structure's order.", "The structure's stability wasn't tested in HSE06.", "The remaining notes are on the crystal's structure and ground state.", "Tm is calculated as trivalent, with its 4f electrons held in the core, so their moment and levels are left out. Its PAW file is pslibrary's, regenerated with an added f projector that was set by agreement with VASP.", "Tm's empty 4f level may really lie below the conduction band, and narrow the gap.", "The gap in r²SCAN is usually too narrow, unless a real 4f level lies inside it."], "structure": {"cell": {"a": 7.228, "b": 6.831, "c": 8.676}, "sites": [["Tm", "4c", 0.1002, 0.25, 0.0386], ["Se", "4c", 0.2103, 0.25, 0.6335], ["Cl", "4c", 0.4317, 0.25, 0.1861], ["O", "4c", 0.2496, 0.25, 0.8234], ["O", "8d", 0.1391, 0.5715, 0.0694]], "relaxed_in": "r²SCAN", "starting_structure": "a calculated one from the Materials Project"}, "values": {"electronic_permittivity": 3.08, "refractive_index": 1.75, "principal_refractive_indices": [1.711, 1.751, 1.798], "birefringence": 0.087, "reflectance_below_the_gap": 0.075, "electronic_polarisability_Å3_per_formula_unit": 10.5, "electronic_permittivity_tensor": [[2.93, 0, 0], [0, 3.07, 0], [0, 0, 3.23]], "born_charges_e": [{"site": "Tm", "mean": 4.04, "tensor": [[3.76, 0, -0.22], [0, 4.06, 0], [-0.06, 0, 4.3]]}, {"site": "Se", "mean": 2.88, "tensor": [[2.3, 0, -0.72], [0, 2.99, 0], [-0.55, 0, 3.36]]}, {"site": "Cl", "mean": -1.26, "tensor": [[-1.43, 0, -0.56], [0, -0.81, 0], [-0.58, 0, -1.53]]}, {"site": "O1", "mean": -1.84, "tensor": [[-1.15, 0, 0.95], [0, -0.82, 0], [0.15, 0, -3.55]]}, {"site": "O2", "mean": -1.91, "tensor": [[-1.74, -0.24, -0.38], [-0.76, -2.71, -0.3], [-0.8, -0.49, -1.29]]}]}, "ground_state": {"method": "r²SCAN", "program": "our DFT code", "energy_above_hull_meV_per_atom": 0, "magnetic_order_without_4f_moments": "none"}, "run_times": {"this_property": ["Our DFT code, HSE06 single point (24 atoms, 8 k-points): 63 s on 16 vCPUs (AMD EPYC).", "Our DFT code, HSE06 DFPT permittivity and Born charges with their ground state (24 atoms, 8 k-points): 9.3 min on 16 vCPUs (AMD EPYC).", "Together these used 2.8 vCPU-hours."]}}